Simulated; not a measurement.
{"material": "amorphous La₅₉Nb₄₁ oxide", "nominal_atomic_percent": {"La": 20.27, "Nb": 14.09, "O": 65.64}, "how_its_cells_were_made": "The learned potential PET-MAD-S 1.6 cooled 6 melts of about 99 atoms (starting temperature 3600 to 4300 K) at 79 to 94 K/ps, with its pressure corrected to DFT's, to 45% of their starting temperature, and then to 300 K in a few ps. VASP, in r²SCAN+rVV10 without spin, then relaxed each glass's atoms and volume at 0 K. Springs kept the hot anions from pairing. So fast a quench leaves more disorder than a real glass has, and the composition may really crystallise or unmix.", "cell": "Number 1 of 6. One cell's values scatter about the glass's.", "atoms_in_the_cell": {"La": 20, "Nb": 14, "O": 65}, "structure": {"method": "A learned potential's quench, last relaxed in r²SCAN+rVV10 by our DFT code.", "cubic_cell_side_angstrom": 11.592, "positions_angstrom": {"La": [[0.62, 7.59, 11.42], [6.84, 4.28, 1.1], [11.54, 6.29, 7.98], [5.19, 5.98, 4.21], [2.68, 0.3, 11.08], [3.5, 9.2, 2.13], [8.14, 10.61, 7.56], [9.96, 7.8, 4.87], [10.7, 1.9, 8.95], [9.01, 10.69, 11.48], [7.56, 7.51, 9.94], [6.78, 2.68, 5.56], [11.09, 2.04, 1.22], [3.92, 2.61, 2.96], [10.09, 4.08, 4.53], [3.41, 1.47, 7.62], [2.34, 8.44, 5.55], [8.9, 11.57, 3.86], [1.56, 5.9, 2.74], [5.13, 4.8, 8.65]], "Nb": [[6.39, 1.68, 9.47], [2.01, 4.44, 6.15], [1.04, 1.32, 4.68], [3.07, 8.27, 9.35], [5.12, 11.36, 4.85], [6.0, 0.37, 1.12], [7.25, 8.18, 2.19], [11.32, 10.56, 6.29], [10.03, 5.09, 0.09], [0.13, 9.96, 2.13], [1.67, 3.6, 10.46], [3.78, 5.63, 0.04], [7.99, 5.61, 6.74], [5.34, 8.75, 7.27]], "O": [[8.74, 8.81, 3.09], [3.35, 3.83, 7.34], [5.66, 2.46, 7.84], [1.16, 8.28, 2.12], [9.28, 3.7, 1.33], [8.32, 5.99, 4.85], [0.12, 4.32, 6.32], [5.22, 8.25, 9.12], [7.16, 8.41, 7.2], [8.29, 5.75, 11.5], [3.2, 7.26, 3.67], [1.76, 2.32, 6.04], [4.58, 0.87, 9.63], [10.77, 9.23, 0.62], [3.55, 3.88, 10.39], [4.03, 4.77, 1.71], [8.56, 9.56, 9.52], [7.27, 5.73, 8.53], [10.59, 6.28, 10.21], [6.14, 5.02, 6.26], [10.67, 11.33, 7.86], [3.25, 7.29, 0.69], [2.7, 9.47, 10.71], [6.82, 6.36, 2.39], [9.47, 6.8, 7.11], [5.5, 2.17, 1.14], [4.48, 1.41, 5.41], [10.46, 11.5, 2.01], [0.94, 4.29, 8.92], [1.23, 7.87, 9.15], [5.39, 10.61, 6.86], [7.59, 11.3, 1.84], [4.54, 10.91, 0.69], [1.6, 10.85, 1.46], [11.08, 3.56, 10.91], [1.62, 1.75, 9.4], [8.76, 3.93, 6.66], [3.82, 10.03, 4.55], [3.42, 6.43, 9.67], [11.0, 6.02, 1.33], [11.46, 6.16, 4.21], [2.8, 4.45, 4.42], [1.73, 2.3, 0.45], [7.38, 8.71, 0.42], [1.7, 5.19, 0.07], [5.57, 5.73, 11.11], [0.11, 8.71, 6.52], [4.69, 7.54, 6.05], [5.77, 3.71, 3.7], [1.49, 11.24, 6.02], [8.04, 1.2, 8.6], [6.58, 3.26, 10.31], [9.45, 10.07, 5.74], [2.32, 0.87, 3.49], [5.25, 0.38, 3.07], [5.76, 8.89, 2.96], [3.24, 9.14, 7.69], [6.91, 0.43, 11.0], [6.99, 0.1, 5.23], [2.04, 6.26, 6.62], [10.46, 0.85, 10.82], [0.25, 2.71, 3.56], [8.62, 2.3, 4.21], [10.87, 0.63, 5.13], [11.55, 9.8, 4.02]]}}, "density": {"method": "The volume that VASP's r²SCAN+rVV10 gave after the learned potential's quench.", "known_error": "It was 4% from the measured density (root mean square) in 45 oxide glasses and dense films.", "g_per_cm3": 5.46}, "thermal_conductivity": {"method": "Calculated by the harmonic theory of Allen and Feldman, in r²SCAN+rVV10 without spin, by our plane-wave PAW DFT code. That relaxed the cell's atoms again at its volume, to 0.003 eV/Å, and found its force constants by perturbation theory, at 500 eV and Γ. They were interpolated to 4×4×4 wavevectors, with the long-ranged forces of the Born charges. A mode's diffusivity sums its couplings to the others by the heat flux, and we gave that sum's delta function a Gaussian's standard deviation of 0.92 meV, which is four spacings of the lower half of the modes. The modes have Bose–Einstein statistics, and the structure is frozen at every temperature. Anharmonicity, the long free paths of sound waves, any electrons' heat and a film's interfaces are left out.", "known_error": "It usually reads low, and it failed its check on films. For about 55 bulk oxide glasses at room temperature, it gave a median 0.8 of the measured value, and 0.65 to 1.1 for eight in ten. About a quarter of those were measured as diffusivities, which we multiplied by our own heat capacities. For 19 oxide and nitride films the median was 0.8 too, but that range was 0.5 to 1.6, and it predicted the changes between one laboratory's films no better than assuming none. In–Zn and In–Ga–Zn oxides read 0.45 to 0.75, and no oxide of Hf or Zr could be checked. Other temperatures are nearly unchecked, and the cold values can be much lower still, as Si₃N₄'s was at 100 K.", "cautions": ["Some of these results are doubtful; see the notes after them."], "at_300_k_w_per_m_k": 0.671, "along_x_y_and_z_at_300_k_w_per_m_k": [0.676, 0.677, 0.66], "by_temperature_w_per_m_k": {"100 K": 0.391, "150 K": 0.502, "200 K": 0.579, "250 K": 0.633, "300 K": 0.671, "400 K": 0.719, "500 K": 0.746, "600 K": 0.762}, "notes_on_the_results": {"cautions": ["In this cell, some interpolated modes away from Γ are imaginary, and are left out."]}}, "dielectric_response": {"method": "Perturbation theory in r²SCAN+rVV10 by our DFT code, on a shifted 2×2×2 mesh, with the ions' part from the harmonic modes at Γ. One soft mode can dominate that part in a cell.", "known_error": "These weren't themselves checked against measurements. In 356 oxide cells both constants were a median 2% above those of a method in VASP, whose static constant erred by about 25% against measured oxides. That one was 1.6 to 1.8 times too high for five of nine films with much La or Zr, and only 0.4 to 0.6 of the four highest measured constants, those of Nb₂O₅, SrTa₂O₆, LaLuO₃ and a bismuth borate.", "electronic_dielectric_constant": 4.14, "static_dielectric_constant": 24.5, "mean_born_charges_e": {"La": 4.3, "Nb": 5.23, "O": -2.45}}, "run_times": ["r²SCAN+rVV10 relaxation, perturbation theory with a field and Allen–Feldman sums in our DFT code (99 atoms): 500 s on 16 vCPUs (AMD EPYC)."]}